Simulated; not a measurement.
{"title": "F• breaking the last Si–Ge back bond of (*Ge)SiF₃, from the Si side, on Si(100)-(2×1), with one F on each dimer atom (after 2 F₂)", "sort": "a radical's attack on the last back bond", "process": "chemical etching, by neutral molecules or atoms in a vacuum, with no ions, light or solvent", "equation": "(*Ge)SiF₃ + F(g) → *Ge• + SiF₄(g)", "notation": "A star marks an atom that is bound to the rest of the solid, a dot a dangling bond, and (g) one molecule or atom in the gas.", "surface": "Si(100)-(2×1), with one F on each dimer atom. Ge took the place of two of the Si atoms that bind the reacting atom to the solid. The surface had already been through (*Ge)₂(*SiF)SiF + F₂(g) → (*Ge)₂SiF₂ + *SiF₂. Then came (*Ge)₂SiF₂ + F₂(g) → (*Ge)SiF₃ + *GeF. Each earlier step gave the lowest such product that a search found, whatever its barrier.", "molecules": ["F, fluorine atom"], "series": [{"series": "A radical breaks one of a surface atom's bonds (the etchant: F; the surface: Si(100)-(2×1), with one F on each dimer atom; the site: 1; the atom's end groups: F₃; the atom's bonds to the solid: 1; the atom that the radical attacks: the reacting one; the earlier steps: 2 × F₂; the kind of bond: one to the solid)", "what_changes": "the atom's replaced neighbours", "here": "2 Ge, bond to *Ge (a back bond)"}, {"series": "A radical breaks one of a surface atom's bonds (the etchant: F; the surface: Si(100)-(2×1), with one F on each dimer atom; the site: 1; the atom's end groups at first: F; the atom that the radical attacks: the reacting one; the atom's replaced neighbours: 2 Ge; the kind of bond: one to the solid; the earlier steps' gas: F₂)", "what_changes": "the number of earlier steps on that atom, and where an atom has unlike bonds the one that breaks", "here": "2, (*Ge)SiF₃, bond to *Ge (a back bond)"}, {"series": "A radical breaks one of a surface atom's bonds (the etchant: X; the surface: Si(100)-(2×1), with one X on each dimer atom; the site: 1; the bond: to *Ge (a back bond); the atom's end groups: X₃; the atom's bonds to the solid: 1; the atom that the radical attacks: the reacting one; the earlier steps: 2 × X₂; the atom's replaced neighbours: 2 Ge)", "what_changes": "the halogen X", "here": "F"}], "method": {"slab": "The slab was cut from the bulk crystal, with 7 atomic layers and an H-capped back. The lowest 2 layers and their H are held. For this record DFT relaxed all but the 32 held atoms of the slab's 84 (Ge₂Si₅₄H₁₆F₁₂), in a periodic cell of 10.87 by 10.87 Å at 90° (1.18 nm²) that is 25 Å high.", "dft": "Plane-wave PAW DFT, with a cutoff of 570 eV (around which the plane waves fade out), a 2×2 mesh of k-points shifted from Γ by 0.5 and 0.5 of a step, Gaussian smearing of 0.01 eV and a dipole correction. Each gas is one molecule in a box, at the same cutoff. Structures were converged on r²SCAN+rVV10's own forces, to 0.03 eV/Å unless a doubt says otherwise, by our optimiser, in which a learned potential only chooses the next point. Each energy is then a single point with a search for lower electronic states, magnetic ones included. The values in HSE06-D3(BJ), rev-vdW-DF2 and RPBE are such single points on r²SCAN+rVV10's structures, and not those methods' own minima or saddles. RPBE has no dispersion term, so can put a state that dispersion binds, as it does a large adsorbed molecule, far too high.", "search": "Paths were searched with the potential PET-MAD (PET-MAD-S 1.6, learned from r²SCAN without spin), with D3(BJ) added. From 1 choice of reacting atoms it relaxed 80 poses with the bonds half made, tried to climb from 5 of them to saddles, and drove the bonds from 10 other starts, and found 10 paths, repeats included. One of the lowest paths was then tried in DFT. A lower path, or another reaction altogether, may exist. Any barrier between the gas and the path's start wasn't searched for in DFT. Beside those counts, a second search from 24 new starts, with another learned potential, offered DFT no further path. Paths that begin after some other reaction were refused. The lowest product was also sought by a second search, from new starts.", "clusters": "A value “on a cluster” is the slab's in HSE06-D3(BJ), plus the named method's less HSE06-D3(BJ)'s on H12F5Ge2Si4, which is cut from each structure around the reacting atoms, with H on its 12 cut bonds. A gas is its own cluster. Those runs are the DFT code's, all-electron and scalar-relativistic, with the functionals in x2c-TZVPPall with added diffuse functions, and with no counterpoise correction. CCSD(T) is on restricted Hartree–Fock orbitals, with a frozen core and frozen natural orbitals, in x2c-TZVPPall, and MP2 adds the step to x2c-QZVPPall with diffuse functions, without extrapolating. Whatever the cluster leaves out, such as most of a molecule's binding by dispersion, stays the hybrid's. As a test of the cut, the change from r²SCAN+rVV10 to HSE06-D3(BJ) in the reaction energy differs by 0.06 eV between cluster and slab, or 1% of that value.", "zero_point_terms": "They are harmonic, from the vibrations of 10 atoms at and around the reacting bonds, with all the others held.", "warnings": "The optimiser's points go through the program's interface for dynamics, which can warn of a trajectory's energy whenever the search jumps to an unrelated structure. A real change of electronic state at a given structure shows against its single point, and is then listed as a doubt."}, "known_errors": ["For five abstractions of H from silanes and germane by H or Br atoms in the gas, whose measured activation energies are 0.03 to 0.22 eV, r²SCAN+rVV10 and HSE06-D3(BJ) gave no barrier, and CCSD(T) on r²SCAN+rVV10's paths was 67% too low, so all missed our mark. The highest step of one atom's removal didn't predict the measured activation energies of eight whole etches of Si and SiO₂, and missed our mark. Three of those, all by halogens or their atoms, had a stage for which no path to a stable product was found, and the other five were off by 0.8 eV on average (about 80%).", "In a random 44 steps with a whole barrier, a harder search from another seed moved that by a mean 0.04 eV (3%), and lowered no highest saddle by over 0.05 eV, but in two it found only a barrier 0.3 or 0.5 eV (5 or 48%) higher. Of eight with a partial or stray path, it lowered one by 1.05 eV (75% of those barriers' mean). Of 11 with no barrier, it gave a saddle in one. ", "Energies are electronic ones, extrapolated to no smearing, with no zero-point, thermal or entropy terms and no spin–orbit coupling. They hold for this slab and coverage, and the slab's size wasn't varied for this case.", "A surface that earlier steps prepared may not be in its lowest form. ", "The earlier steps leave the group in a pit, where its neighbours' new atoms can press on it, and its leaving relieves that strain. "], "doubts": ["Semilocal DFT spreads an unpaired electron too widely, which usually lowers a radical's barriers, and can remove them.", "Some of these results are doubtful; see the notes after them."], "reacting_bonds": {"mechanism_searched": "The radical binds to the reacting Si atom, and the bond parts. An attack on the bond's other atom is another step.", "site_and_mechanism": "directly", "bonds_to_form": ["Si49–F85"], "bonds_to_break": ["Si49–Ge41"]}, "outcome": "No barrier was found along this path. DFT followed it downhill to the reacted state. It starts 0.19 eV below the reactants apart, with the gas's nearest atom 3.0 Å from one of the surface's. The step's largest rise is from the path's end to the products apart.", "values": [{"quantity": "barrier from the path's start to its end", "definition": "No saddle was found, in r²SCAN+rVV10. The other methods didn't test that.", "eV": {"r²SCAN+rVV10": 0.0}}, {"quantity": "largest rise", "definition": "Each method's own largest rise from one state to a later one, between the reactants and the products, among the states that it calculated. In r²SCAN+rVV10 it's from the path's end to the products apart.", "eV": {"r²SCAN+rVV10": 0.52, "CCSD(T) on a cluster": 0.42, "HSE06-D3(BJ)": 0.43, "rev-vdW-DF2": 0.36, "RPBE": 0.0, "ωB97M-V on a cluster": 0.45}, "agreement": "The slab's 3 methods with dispersion span 0.16 eV, or 31% of r²SCAN+rVV10's value.", "zero_point_term_to_add_eV": {"r²SCAN+rVV10": -0.02}}, {"quantity": "reaction energy", "definition": "The energy of the products apart less that of the reactants apart. It's negative where the step releases energy. The surface after was relaxed from this path's end, and may not be in its lowest form.", "eV": {"r²SCAN+rVV10": -4.33, "CCSD(T) on a cluster": -4.48, "HSE06-D3(BJ)": -4.25, "rev-vdW-DF2": -4.61, "RPBE": -5.2, "ωB97M-V on a cluster": -4.34}, "agreement": "The slab's 3 methods with dispersion agree on the sign, and span 0.36 eV, or 8% of r²SCAN+rVV10's value. RPBE, without dispersion, has the same sign as r²SCAN+rVV10.", "zero_point_term_to_add_eV": {"r²SCAN+rVV10": 0.05}}, {"quantity": "reaction energy before anything leaves", "definition": "The energy of the path's end less that of the reactants apart.", "eV": {"r²SCAN+rVV10": -4.85, "CCSD(T) on a cluster": -4.89, "HSE06-D3(BJ)": -4.68, "rev-vdW-DF2": -4.98, "RPBE": -4.92, "ωB97M-V on a cluster": -4.79}, "agreement": "The slab's 3 methods with dispersion agree on the sign, and span 0.30 eV, or 6% of r²SCAN+rVV10's value. RPBE, without dispersion, has the same sign as r²SCAN+rVV10.", "zero_point_term_to_add_eV": {"r²SCAN+rVV10": 0.07}}, {"quantity": "desorption energy of what leaves", "definition": "The energy of the products apart less that of the path's end. It includes the surface's relaxation afterwards, and no barrier to it was searched for.", "eV": {"r²SCAN+rVV10": 0.52, "CCSD(T) on a cluster": 0.42, "HSE06-D3(BJ)": 0.43, "rev-vdW-DF2": 0.36, "RPBE": -0.28, "ωB97M-V on a cluster": 0.45}, "agreement": "The slab's 3 methods with dispersion agree on the sign, and span 0.16 eV, or 31% of r²SCAN+rVV10's value. RPBE, without dispersion, has the opposite sign to r²SCAN+rVV10.", "zero_point_term_to_add_eV": {"r²SCAN+rVV10": -0.02}}], "notes": ["A separate search over sites and conformers found no product of this equation alone that lies more than 0.05 eV below this path's."], "states": {"about": "All of these are r²SCAN+rVV10's, unless a key names another method. An atom's number is its place in the cell, and a bonded neighbour is any atom within about 1.3 times the sum of the covalent radii, which at a saddle can be a mere contact. Energies count from the surface before the step, with any arriving gas far away. Bader's charges are left out where their basins were doubtful, and on a slab with covalent bonds between like atoms, where their signs can mislead. Löwdin's are on another scale, and are too positive by the electrons that their orbitals miss, as their mean shows. Atoms' moments are Hirshfeld's. A slab's gap and edges are those of the whole thin slab at its k-points, surface states and underside included, so they aren't the material's own. Those points omit Γ, so they can overstate even the slab's gap, and serve only to compare states. Where a molecule has no bound empty level, its LUMO is a state of its box. The dipole is the whole cell's, and is positive where its positive end is on top.", "in_order": [{"state": "the surface before the step", "is": "a minimum", "lengths_Å": {"Si49–Ge41": 2.37}, "bonded_neighbours_Å": {"Ge41": "Si49 2.37, Si50 2.39, Si34 2.39, Si37 2.40", "Si49": "F83 1.57, F73 1.60, F81 1.60, F84 2.26, Ge41 2.37"}, "loewdin_charges_e": {"Ge41": -0.21, "Si49": 1.72, "mean of all atoms": 0.04}, "gap_eV": {"r²SCAN+rVV10": 1.63, "HSE06-D3(BJ)": 2.08}, "band_edges_from_the_vacuum_eV": {"r²SCAN+rVV10": {"highest_filled": -6.9, "lowest_empty": -5.27}, "HSE06-D3(BJ)": {"highest_filled": -7.29, "lowest_empty": -5.21}}, "dipole_e_Å": -1.1}, {"state": "the arriving gas", "is": "an atom of F", "bonded_neighbours_Å": {"F85": "none"}, "loewdin_charges_e": {"F85": 0.0, "mean of all atoms": 0.0}, "moments_muB": {"molecule": 1.0, "F85": 1.0}}, {"state": "the path's start", "is": "no minimum, but the point from which DFT's free relaxation began, as the potential's search placed it", "energy_eV": -0.19, "lengths_Å": {"Si49–F85": 3.48, "Si49–Ge41": 2.38}}, {"state": "the path's end", "is": "a minimum", "energy_eV": -4.85, "lengths_Å": {"Si49–F85": 1.56, "Si49–Ge41": 4.51}, "bonded_neighbours_Å": {"Ge41": "Si50 2.37, Si37 2.37, Si34 2.38", "Si49": "F85 1.56, F83 1.56, F81 1.56, F73 1.57", "F85": "Si49 1.56"}, "loewdin_charges_e": {"Ge41": -0.01, "Si49": 2.14, "F85": -0.46, "mean of all atoms": 0.05}, "moments_muB": {"cell": -1.0, "Ge41": -0.47}, "gap_eV": {"r²SCAN+rVV10": 0.69, "HSE06-D3(BJ)": 1.04}, "dipole_e_Å": -0.95, "other_bonds_since_the_reactants": "Si49–F84 parted"}, {"state": "the surface after the step", "is": "a minimum", "bonded_neighbours_Å": {"Ge41": "Si50 2.37, Si37 2.38, Si34 2.39"}, "loewdin_charges_e": {"Ge41": -0.01, "mean of all atoms": 0.04}, "moments_muB": {"cell": -1.0, "Ge41": -0.48}, "gap_eV": {"r²SCAN+rVV10": 0.7, "HSE06-D3(BJ)": 1.04}, "band_edges_from_the_vacuum_eV": {"r²SCAN+rVV10": {"highest_filled": -6.21, "lowest_empty": -5.51}, "HSE06-D3(BJ)": {"highest_filled": -6.45, "lowest_empty": -5.41}}, "dipole_e_Å": -0.98}, {"state": "the leaving gas", "is": "a molecule of SiF₄", "lengths_Å": {"Si49–F85": 1.56}, "bonded_neighbours_Å": {"Si49": "F83 1.56, F85 1.56, F81 1.56, F73 1.56", "F85": "Si49 1.56"}, "loewdin_charges_e": {"Si49": 2.19, "F85": -0.47, "mean of all atoms": 0.06}, "homo_lumo_gap_eV": {"r²SCAN+rVV10": 10.51, "HSE06-D3(BJ)": 11.53}}]}, "structures": {"about": "Positions in Å of the reacting groups and the atoms that hold them, with the vacuum along +z. The minima and saddles are r²SCAN+rVV10's. The slab is periodic in its plane, so two bonded atoms may be printed a cell apart.", "the path's start": "Si34 2.74 8.23 12.44; Si37 5.34 5.39 12.37; Ge41 4.13 6.88 13.83; Si49 2.78 6.55 15.75; Si50 6.04 7.75 14.96; F73 1.24 6.22 15.51; F81 2.73 8.07 16.22; F83 3.39 5.71 16.91; F85 1.36 6.76 18.93", "the path's end": "Si34 2.71 8.18 12.44; Si37 5.42 5.41 12.29; Ge41 4.17 6.82 13.74; Si49 1.39 5.89 17.18; Si50 5.98 7.67 15.00; F73 0.23 5.55 16.18; F81 2.32 6.98 16.54; F83 2.20 4.60 17.48; F85 0.78 6.44 18.50"}, "notes_on_the_results": {"doubts": ["By the path's end, Si49–F84 parted too. The equation doesn't show that, and the energies include it."]}, "run_times": ["r²SCAN+rVV10 relaxation, with the learned potential PET-MAD choosing the steps, 12 runs (80 to 84 atoms): 47 to 301 s each on 16 vCPUs (AMD EPYC, Intel Xeon).", "r²SCAN+rVV10 single point, with a search for lower electronic states, 14 runs (80 to 85 atoms): 54 to 670 s each on 16 vCPUs (AMD EPYC, Intel Xeon, Intel Xeon Platinum 8259CL).", "search for the lowest product with the learned potential PET-MAD and D3(BJ), 3 runs (82 to 85 atoms): 112 to 450 s each on 16 vCPUs (AMD EPYC).", "r²SCAN+rVV10 relaxation of a molecule in the DFT code, with the learned potential PET-MAD choosing the steps, 4 runs (1 to 5 atoms): 16 to 25 s each on 8 vCPUs (AMD EPYC).", "r²SCAN+rVV10 single point of a molecule in the DFT code, with a search for lower electronic states, 4 runs (1 to 5 atoms): 18 to 25 s each on 8 vCPUs (AMD EPYC).", "relaxations with the learned potential PET-MAD and D3(BJ) (84 atoms): 238 s on 8 vCPUs (AMD EPYC).", "search for the step's paths with the learned potential PET-MAD and D3(BJ) (85 atoms): 909 s on 16 vCPUs (AMD EPYC).", "starts for a second search with the learned potential PET-MAD and D3(BJ) (85 atoms): 208 s on 8 vCPUs (AMD EPYC).", "searches for saddles and their ends with a learned potential, and not DFT (85 atoms): 72 s on one shared H100.", "r²SCAN+rVV10 search for saddles and their ends in the DFT code, with the learned potential PET-MAD choosing the steps (85 atoms): 1,583 s on 16 vCPUs (AMD EPYC).", "first guesses at the step's saddles with the learned potential PET-MAD and D3(BJ) (85 atoms): 197 s on 16 vCPUs (AMD EPYC).", "relaxations with a learned potential, and not DFT (80 atoms): 5 s on one shared H100.", "checks of the proposed structures with the learned potential PET-MAD and D3(BJ) (85 atoms): 42 s on 8 vCPUs (AMD EPYC).", "rev-vdW-DF2 single point of a molecule in the DFT code, with a search for lower electronic states, 2 runs (1 to 5 atoms): 17 s each on 8 vCPUs (AMD EPYC).", "RPBE single point of a molecule in the DFT code, with a search for lower electronic states, 2 runs (1 to 5 atoms): 8 to 10 s each on 8 vCPUs (AMD EPYC).", "HSE06-D3(BJ) single point of a molecule in the DFT code, with a search for lower electronic states, 2 runs (1 to 5 atoms): 10 to 16 s each on 8 vCPUs (AMD EPYC).", "rev-vdW-DF2 single point, with a search for lower electronic states (84 atoms): 39 s on 16 vCPUs (AMD EPYC).", "RPBE single point, with a search for lower electronic states (84 atoms): 32 s on 16 vCPUs (AMD EPYC).", "HSE06-D3(BJ) single point, with a search for lower electronic states (84 atoms): 14 s on one H200.", "rev-vdW-DF2 single points on 2 structures in the DFT code, with a search for lower electronic states (85 atoms): 166 s on 16 vCPUs (AMD EPYC).", "RPBE single points on 2 structures in the DFT code, with a search for lower electronic states (85 atoms): 175 s on 16 vCPUs (Intel Xeon).", "HSE06-D3(BJ) single points on 2 structures in the DFT code, with a search for lower electronic states (85 atoms): 28 s on one H200.", "r²SCAN+rVV10 force constants by finite differences in the DFT code, 3 runs (80 to 85 atoms): 586 to 1,029 s each on 16 vCPUs (AMD EPYC, Intel Xeon).", "r²SCAN+rVV10 force constants by finite differences in the DFT code, 2 runs (1 to 5 atoms): 24 to 86 s each on 8 vCPUs (AMD EPYC).", "single points of a molecule or a capped cluster in HSE06-D3(BJ), ωB97M-V, r²SCAN+rVV10, in a triple-zeta basis, in the DFT code, 5 runs (1 to 23 atoms): 3 to 77 s each on 8 vCPUs (AMD EPYC, Intel Xeon).", "CCSD(T) of a molecule or a capped cluster in a triple-zeta basis, with MP2 in a quadruple-zeta one, in the DFT code, 2 runs (22 to 23 atoms): 108 to 415 s each on 32 vCPUs (AMD EPYC, Intel Xeon).", "CCSD(T) of a molecule or a capped cluster in a triple-zeta basis, with MP2 in a quadruple-zeta one, in the DFT code, 2 runs (1 to 5 atoms): 5 to 11 s each on 8 vCPUs (AMD EPYC).", "CCSD(T) of a molecule or a capped cluster in a triple-zeta basis, with MP2 in a quadruple-zeta one, in the DFT code (18 atoms): 286 s on 16 vCPUs (AMD EPYC)."]}